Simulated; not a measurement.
{"formula": "BaCaO2", "space_group": "Pnma", "property": "Seebeck coefficient against doping and temperature", "of": {"carriers": "holes"}, "method": {"name": "Boltzmann equation at a constant relaxation time, on r²SCAN's bands with spin–orbit coupling", "program": "The DFT code and BoltzTraP2 26.3.1", "known_error": "In our only tests with gaps over 1 eV in r²SCAN, on three oxides and TiCoSb, whose gaps reach 2.2 eV, it fell short of all 14 measured coefficients, typically by a third."}, "notes": ["BoltzTraP2 interpolated the bands from 81 k-points that symmetry leaves distinct, and misses further points near the edges by about 3 meV.", "Each mass is that of one parabolic band with as many holes and the same conductivity or Seebeck coefficient.", "While one sign of carrier conducts, the coefficient depends on how the relaxation time changes with energy, and not on its length. The second set of values has scattering in proportion to the density of states, which in doped crystals missed measurements by more, nearly always falling short, and sometimes had the wrong sign.", "Doping only moves the Fermi level in the static crystal's bands, which is crude at 10²¹ per cm³. Phonon drag and polarons are left out, and whether the crystal can be so doped or so heated isn't calculated.", "The remaining notes are on the crystal's structure and ground state.", "The gap in r²SCAN is typically 20 to 30% too narrow, by our tests."], "caution": "Some of these results are doubtful; see the notes after them.", "values": {"net_doping_per_cm3": [1e+18, 1e+19, 1e+20, 1e+21], "seebeck_coefficient_microvolt_per_K": {"300 K": [595, 398, 211, 77], "600 K": [702, 504, 310, 138], "900 K": [760, 561, 364, 178]}, "seebeck_coefficient_with_scattering_by_density_of_states_microvolt_per_K": {"300 K": [522, 325, 143, 25], "600 K": [625, 427, 234, 71], "900 K": [687, 489, 293, 113]}, "seebeck_coefficient_by_axis_microvolt_per_K": {"a": {"300 K": [601, 404, 218, 84], "600 K": [712, 514, 320, 147], "900 K": [767, 568, 371, 183]}, "b": {"300 K": [582, 384, 196, 41], "600 K": [663, 465, 269, 84], "900 K": [715, 517, 320, 132]}, "c": {"300 K": [556, 359, 169, 59], "600 K": [665, 467, 275, 127], "900 K": [755, 558, 363, 198]}}, "conductivity_over_relaxation_time_1e18_per_ohm_m_s": {"300 K": [0.017, 0.17, 1.6, 12], "600 K": [0.013, 0.13, 1.3, 11], "900 K": [0.01, 0.1, 1.0, 8.7]}, "conductivity_over_relaxation_time_by_axis_1e18_per_ohm_m_s": {"a": {"300 K": [0.038, 0.38, 3.7, 30], "600 K": [0.031, 0.31, 3.1, 27], "900 K": [0.025, 0.25, 2.5, 22]}, "b": {"300 K": [0.01, 0.1, 0.94, 5.5], "600 K": [0.0064, 0.063, 0.6, 3.9], "900 K": [0.004, 0.04, 0.39, 2.8]}, "c": {"300 K": [0.003, 0.03, 0.26, 1.1], "600 K": [0.0016, 0.016, 0.15, 1.0], "900 K": [0.0011, 0.011, 0.11, 0.89]}}, "fermi_level_below_the_valence_band_top_eV": {"300 K": [-0.11, -0.05, 0.01, 0.13], "600 K": [-0.29, -0.18, -0.05, 0.1], "900 K": [-0.51, -0.33, -0.15, 0.06]}, "conductivity_mass_in_electron_masses": {"300 K": [1.6, 1.6, 1.7, 2.3], "600 K": [2.1, 2.2, 2.2, 2.7], "900 K": [2.8, 2.8, 2.8, 3.2]}, "seebeck_mass_in_electron_masses": {"300 K": [2.2, 2.2, 2.3, 2.7], "600 K": [2.5, 2.5, 2.6, 2.7], "900 K": [2.6, 2.6, 2.6, 2.6]}, "highest_power_factor_over_relaxation_time_1e10_W_per_m_K2_s": {"300 K": 8.5, "600 K": 21, "900 K": 28}, "doping_at_that_power_factor_per_cm3": {"300 K": 3e+20, "600 K": 8e+20, "900 K": 1e+21}, "seebeck_coefficient_at_that_power_factor_microvolt_per_K": {"300 K": 132, "600 K": 156, "900 K": 178}, "gap_of_these_bands_eV": 3.3}, "structure": {"cell": {"a": 6.256, "b": 3.713, "c": 12.127}, "sites": [["Ba", "4c", 0.0896, 0.25, 0.1421], ["Ca", "4c", 0.413, 0.25, 0.8926], ["O", "4c", 0.1561, 0.25, 0.752], ["O", "4c", 0.2158, 0.25, 0.4817]], "relaxed_in": "r²SCAN", "starting_structure": "a calculated one from the Materials Project"}, "ground_state": {"method": "r²SCAN", "program": "dft", "energy_above_hull_meV_per_atom": 59, "magnetic_order": "none"}, "notes_on_the_results": {"notes": ["The bands have a gap of 3.30 eV, against a gap of 3.30 eV without spin–orbit coupling.", "Within 0.3 eV of their top, the valence bands have maxima at Γ (one valley), at the zone-boundary point k = (0, 0, 0.5) (one valley, 0.04 eV lower) and at the zone-boundary point k = (0, 0.5, 0) (one valley, 0.21 eV lower). Here k is in the reciprocal axes of the conventional cell. Valleys with a barrier of under 15 meV between them count as one.", "The values without an axis are for grains of all orientations side by side. It can conduct under 5% as well along c as it does at best, so the coefficient there is of little use.", "The highest power factor is sought among the dopings of 10¹⁷ to 10²¹ per cm³ that give the coefficient the carriers' own sign, and leave the Fermi level within 0.5 eV of the gap. At 900 K it is still rising at one of those limits."]}, "run_times": {"this_property": ["r²SCAN+SOC single point with band energies, 2 runs (16 atoms, 30 k-points): 15 s (bands at 36 k-points) and 26 s (bands at 73 k-points) on 16 vCPUs (AMD EPYC).", "BoltzTraP2, band interpolation and Boltzmann transport (16 atoms, 18 bands, 81 irreducible k-points): 4 s on 4 vCPUs (AMD EPYC).", "BoltzTraP2, band interpolation and search for valleys (16 atoms, 18 bands, 81 irreducible k-points): 2 s on 4 vCPUs (AMD EPYC).", "Together these used 11 vCPU-minutes."]}}